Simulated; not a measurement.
{"formula": "ZnMoN2", "space_group": "P6_3mc", "property": "orbital make-up of the electronic states", "method": {"name": "r²SCAN, with Löwdin's projections of the states", "program": "our DFT code", "known_error": "In our tests on 61 crystals, our DFT code and VASP agreed within 0.05 eV on a centre and 1 point on a share nine times in ten, but another choice of orbitals often changes a share by 10 to 60% of itself, and typically moves a centre by 0.1 eV, or by 0.3 for an early metal's d and 0.7 for a metal's p."}, "notes": ["Our DFT code projects the states on free atoms' orbitals, made orthogonal by Löwdin's method, and our own script averages over energy, so counts and shares are approximate.", "A shell's centre is the mean energy of the middle 80% of its filled states, over all its element's atoms, and its marks are the means around their 10% and 90% points. Its count includes its share of the bonds, so a formally empty shell has one too.", "What a shell has below the lowest energy that is counted, as in the 2s bands of N, O and F, is left out, so its count can be short.", "In our tests against measurement (in arXiv:1505.05245 and arXiv:2007.11150), r²SCAN put the d states of Zn and Cd 1.6 to 3.2 eV too high.", "Energies are from the valence-band top, and states are counted down to −12 eV, or −17 for Zn 3d. A shell may have gaps between its marks, so its centre is a mean and needn't be a level. Weight in a distant band can pull a mark far out, and the centre too.", "The shares of the highest filled and the lowest empty state are means over any states that are degenerate with them. Those within 0.3 eV can differ, since a flatter band nearby can outweigh that state."], "caution": "Some of these results are doubtful; see the notes after them.", "structure": {"cell": {"a": 2.915, "c": 11.409}, "sites": [["Zn", "2b", "1/3", "2/3", 0], ["Mo", "2b", "1/3", "2/3", 0.2294], ["N", "2b", "1/3", "2/3", 0.6125], ["N", "2b", "1/3", "2/3", 0.8355]], "relaxed_in": "r²SCAN", "starting_structure": "a calculated one from the Materials Project"}, "values": {"filled_shells": {"Zn 3d": {"electrons_per_atom": 9.9, "centre_eV": -8.28, "lower_mark_eV": -9.0, "upper_mark_eV": -6.5}, "Mo 4d": {"electrons_per_atom": 4.3, "centre_eV": -4.39, "lower_mark_eV": -8.1, "upper_mark_eV": -1.7}, "N 2p": {"electrons_per_atom": 4.3, "centre_eV": -5.15, "lower_mark_eV": -8.6, "upper_mark_eV": -2.7}}, "shares_within_0.3_eV_of_the_valence_band_top_percent": {"Mo 4d": 52, "N 2p": 39, "Zn 3d": 3, "the rest": 6}, "shares_within_0.3_eV_of_the_conduction_band_bottom_percent": {"Mo 4d": 44, "N 2p": 11, "Zn 3d": 2, "the rest": 43}, "shares_of_the_highest_filled_state_percent": {"Mo 4d": 52, "N 2p": 40, "Zn 3d": 2, "the rest": 6}, "shares_of_the_lowest_empty_state_percent": {"Mo 4d": 43, "N 2p": 9, "Zn 3d": 2, "the rest": 46}}, "ground_state": {"method": "r²SCAN", "program": "our DFT code", "energy_above_hull_meV_per_atom": 8, "magnetic_order": "none"}, "notes_on_the_results": {"notes": ["The rest of the states lies in shells that aren't named, such as most elements' outer s, or in no orbital, as between the atoms. At the conduction-band bottom it is so large that the named shells are a poor description. Most metals' empty p shells aren't projected on, so their neighbours' counts and shares take in part of that weight.", "The remaining notes are on the crystal's structure and ground state.", "In r²SCAN, a gap as narrow as this crystal's is often half the real one, or less."]}, "run_times": {"this_property": ["Our DFT code, r²SCAN single point with density of states (8 atoms, 432 k-points, 2,420-point k-mesh for the density of states): 13 s on 4 vCPUs (AMD EPYC)."]}}